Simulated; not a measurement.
{"formula": "Ca3Ni4Zn4", "space_group": "I-43m", "property": "orbital make-up of the electronic states", "method": {"name": "r²SCAN, with Löwdin's projections of the states", "program": "our DFT code", "known_error": "In our tests on 61 crystals, our DFT code and VASP agreed within 0.05 eV on a centre and 1 point on a share nine times in ten, but another choice of orbitals often changes a share by 10 to 60% of itself, and typically moves a centre by 0.1 eV, or by 0.3 for an early metal's d and 0.7 for a metal's p."}, "notes": ["Our DFT code projects the states on free atoms' orbitals, made orthogonal by Löwdin's method, and our own script averages over energy, so counts and shares are approximate.", "A shell's centre is the mean energy of the middle 80% of its filled states, over all its element's atoms, and its marks are the means around their 10% and 90% points. Its count includes its share of the bonds, so a formally empty shell has one too.", "In our tests against measurement (in arXiv:1505.05245 and arXiv:2007.11150), r²SCAN put the d states of Zn and Cd 1.6 to 3.2 eV too high.", "Energies are from the Fermi level, and states are counted down to −12 eV, or −17 for Zn 3d. A shell may have gaps between its marks, so its centre is a mean and needn't be a level. Weight in a distant band can pull a mark far out, and the centre too.", "Densities of states are of both spins, and are converged to about 5%, except beside narrow peaks and in dips. Those at the Fermi level are averaged over about 0.1 eV, so beside a steep edge they take in its tail.", "The empty d shell of Ca is projected on for the shares, and not for the counts.", "The d shell of Ca is wide enough to take in part of the neighbours' states, so its weight at the Fermi level can be too high."], "caution": "Some of these results are doubtful; see the notes after them.", "structure": {"cell": {"a": 7.33}, "sites": [["Ca", "6b", 0, 0.5, 0.5], ["Ni", "8c", 0.1168, 0.1168, 0.1168], ["Zn", "8c", 0.3005, 0.3005, 0.3005]], "relaxed_in": "r²SCAN", "starting_structure": "a calculated one from the Alexandria database"}, "values": {"filled_shells": {"Ni 3d": {"electrons_per_atom": 9.1, "centre_eV": -1.75, "lower_mark_eV": -3.1, "upper_mark_eV": -0.9}, "Zn 3d": {"electrons_per_atom": 10.0, "centre_eV": -7.2, "lower_mark_eV": -7.3, "upper_mark_eV": -7.1}}, "states_at_the_fermi_level_per_eV_per_atom": 0.74, "mean_states_per_eV_per_atom_in_ranges_from_the_fermi_level": {"−1.5 to 0 eV": 1.32, "−0.3 to 0 eV": 0.67, "0 to 0.3 eV": 0.52, "0 to 1.5 eV": 0.52}, "shares_at_the_fermi_level_percent": {"Ni 3d": 37, "Ca 3d": 22, "Zn 3d": 1, "the rest": 41}, "states_at_the_fermi_level_per_eV_per_atom_of_its_element": {"Ca 3d": 0.59, "Ni 3d": 0.74, "Zn 3d": 0.015}}, "ground_state": {"method": "r²SCAN", "program": "our DFT code", "energy_above_hull_meV_per_atom": 0, "magnetic_order": "none"}, "notes_on_the_results": {"notes": ["Within 1.5 eV of the Fermi level the density of states, per eV and atom and averaged over about 0.1 eV, is highest (3.24) at −1.35 eV. It stays above half of that from −1.58 to −0.93 eV, which reaches beyond those 1.5 eV. Within 1.5 eV of the Fermi level it is lowest (0.17) at −0.65 eV.", "The rest of the states lies in shells that aren't named, such as most elements' outer s, or in no orbital, as between the atoms. At the Fermi level it is so large that the named shells are a poor description. Most metals' empty p shells aren't projected on, so their neighbours' counts and shares take in part of that weight."]}, "run_times": {"this_property": ["Our DFT code, r²SCAN single point with density of states, 2 runs (11 atoms, 7×7×7 k-mesh, 13×13×13 k-mesh for the density of states): 19 to 20 s each on 16 vCPUs (AMD EPYC).", "Of these, the runs added for the analysis of the shells (methods run: r²SCAN) used 5.3 vCPU-minutes.", "Of these, the runs added for the analysis of the Fermi level (methods run: r²SCAN) used 5.1 vCPU-minutes.", "A calculation may also rest on runs that weren't added for it."]}}